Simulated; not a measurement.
{"formula": "C10H10FeN4O10", "space_group": "P-1", "property": "Bader charges", "method": {"name": "r²SCAN+rVV10, with Bader's analysis of the density", "program": "our DFT code", "known_error": "In our tests on over 100 crystals, our DFT code's and VASP's mean charges of an element differed by 0.01 e in the median, and by about 0.3 e at most, in perchlorates, where our DFT code's match a calculation with all the electrons."}, "notes": ["Sites are numbered by element in the order of the structure's list, and are given only where an element's atoms differ by 0.05 e or more.", "A Bader charge is not an oxidation state: in a salt it's usually smaller, and in an alloy it also counts how the atoms share the space.", "Our own script averages the atoms' charges, and gives any maximum of the density on a bond between two like atoms of a non-metal or metalloid to those atoms.", "The remaining notes are on the crystal's structure and ground state.", "Without a U, the gap in r²SCAN+rVV10 of a compound with moments on an open d shell can be several times too narrow.", "r²SCAN+rVV10 can choose the wrong magnetic order, or give one to a crystal that really has none."], "caution": "The crystal's structure or ground state is in some doubt; see the notes after the results.", "structure": {"cell": {"a": 4.799, "b": 6.392, "c": 12.145, "alpha": 75.37, "beta": 85.2, "gamma": 69.09}, "sites": [["Fe", "1a", 0, 0, 0], ["C", "2i", 0.0947, 0.8535, 0.7851], ["C", "2i", 0.0857, 0.2768, 0.1469], ["C", "2i", 0.1808, 0.7587, 0.5843], ["C", "2i", 0.1992, 0.8688, 0.6746], ["C", "2i", 0.3224, 0.0981, 0.7527], ["O", "2i", 0.025, 0.6211, 0.6055], ["O", "2i", 0.1523, 0.247, 0.0478], ["O", "2i", 0.1663, 0.4056, 0.1908], ["O", "2i", 0.3031, 0.7965, 0.4927], ["O", "2i", 0.378, 0.7294, 0.0767], ["N", "2i", 0.1748, 0.997, 0.8323], ["N", "2i", 0.3407, 0.0255, 0.6571], ["H", "2i", 0.0589, 0.3925, 0.3141], ["H", "2i", 0.334, 0.5874, 0.111], ["H", "2i", 0.4205, 0.2199, 0.7631], ["H", "2i", 0.4466, 0.0815, 0.5845], ["H", "2i", 0.5603, 0.701, 0.0302]], "relaxed_in": "r²SCAN+rVV10", "starting_structure": "a measured one from the Crystallography Open Database"}, "values": {"mean_charges_e": {"Fe": 1.49, "C": 1.1, "O": -1.25, "N": -1.32, "H": 0.53}, "charges_of_unlike_sites_e": {"C1": 0.45, "C2": 1.74, "C3": 1.74, "C4": 0.45, "C5": 1.12, "O1": -1.21, "O2": -1.26, "O3": -1.26, "O4": -1.24, "O5": -1.29, "H1": 0.65, "H2": 0.65, "H3": 0.17, "H4": 0.56, "H5": 0.65}, "mean_basin_volumes_Å3": {"Fe": 10.1, "C": 7.0, "O": 16.7, "N": 13.4, "H": 2.5}}, "ground_state": {"method": "r²SCAN+rVV10", "program": "our DFT code", "energy_above_hull_meV_per_atom": 119, "magnetic_order": "ferromagnetic", "kind_of_order_is_decided_in_this_method": false}, "notes_on_the_results": {"notes": ["The basins leave out 3% of the cell, where the density is under 0.001 electrons per bohr³.", "The remaining notes are on the crystal's structure and ground state.", "Its volume ends 7% smaller than in the measured structure from which it began. The calculation leaves out thermal and zero-point expansion.", "The magnetic order is undecided, since the lowest states are too close to rank with confidence."]}, "run_times": {"this_property": ["Our DFT code, r²SCAN+rVV10 single point with Bader charges (35 atoms, 144 k-points, spin-polarised): 6.5 min on 16 vCPUs (AMD EPYC)."]}}